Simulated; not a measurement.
{"formula": "CaZrV2O8", "space_group": "I-4m2", "property": "point defect", "of": {"defect": "Ho on Ca's site"}, "method": {"name": "HSE06 supercell at one k-point, with the atoms held where r²SCAN left them after a search in PBEsol, and corrected for its size, with the 4f electrons of Ho held in the core, as many as Ho³⁺ has", "program": "VASP 6.6.1, with our DFT code for the band gap and the permittivities, and pydefect 0.10.1 for the correction", "known_error": "This sort of defect wasn't checked systematically, but donors' levels deeper than 0.1 eV were 0.3 eV from measured ones on average, and anion vacancies' 0.5 eV; any level at which the 4f shell of Ho gains or loses an electron is missing, and so is any charge that needs one."}, "notes": ["Charges from +1 to −1 were calculated, in a supercell of 72 atoms whose images lie 9.9 Å apart. There, at one mean-value k-point, away from Γ, VASP relaxed ten defect structures with PBEsol, and then, with r²SCAN, the best at each charge that the defect held. A relaxation stops, often at its first step in the second functional, once it is predicted to gain under 4 meV more in the first or 8 meV in the second, and that gain is counted. One that runs out of steps may have up to 50 meV left. The size correction (after Kumagai and Oba) uses a static permittivity of 13 to 21 by axis.", "Only the nearest neighbours are listed, so longer bonds may be left out.", "In such a compound of V, HSE06's gap may be too wide as well as too narrow, and the levels' depths err with it.", "The remaining notes are on the crystal's structure and ground state.", "In our tests on thirteen oxides of pentavalent V, the gap in r²SCAN was from 13% narrower than the measured one to 30% wider, and more often wider."], "caution": "Some of these results are doubtful; see the notes after them.", "values": {"host_band_gap_eV": 3.98, "stable_charges": [1, 0], "further_charges_may_be_stable": true, "transition_levels": [{"charges": "+1/0", "above_valence_band_eV": 3.44, "below_conduction_band_eV": 0.54}]}, "structure": {"cell": {"a": 7.011, "c": 6.143}, "sites": [["Ca", "2a", 0, 0, 0], ["Zr", "2c", 0, 0.5, 0.25], ["V", "2b", 0, 0, 0.5], ["V", "2d", 0, 0.5, 0.75], ["O", "8i", 0.1964, 0, 0.6649], ["O", "8i", 0.3219, 0, 0.0612]], "relaxed_in": "r²SCAN", "starting_structure": "a calculated one from the Materials Project"}, "ground_state": {"method": "r²SCAN", "program": "our DFT code", "energy_above_hull_meV_per_atom": 0, "magnetic_order": "none"}, "notes_on_the_results": {"notes": ["VASP then ran HSE06 on two of the defect's structures and on the perfect cell, with the atoms held. Those are the states that were stable in r²SCAN or might become so, and the hybrid hasn't tested any other charge. The valence-band top is the perfect cell's highest level, moved by r²SCAN's step from its k-point to the true top, and the gap of 4.0 eV is HSE06's by our DFT code.", "As the Fermi level rises through the gap, the defect's charge goes from +1 to 0. (+1/0) lies 3.44 eV above the valence-band top and 0.54 eV below the conduction-band bottom. No negative state was found to be stable in the gap (but no starting structure put a second electron into the first one's distortion).", "Counting from the valence-band top, the study from r²SCAN's energies, in the same gap, has (+1/0) at 3.51 eV. That study's energy at a charge of 0 isn't plain r²SCAN's, whose self-interaction tends to spread a carrier. The trapped electron's energy is taken from its orbital, as calculated in the same structure without that carrier.", "At a charge of +1, it has 8 O at 2.24 to 2.41 Å, where Ca had 8 O at 2.29 to 2.48 Å. At a charge of 0, with one unpaired electron and 93% of the atoms' spin on one V, it has 8 O at 2.24 to 2.47 Å, where Ca had 8 O at 2.29 to 2.48 Å.", "At a charge of 0, HSE06 leaves a force of 0.7 eV/Å, net of any in the perfect cell, on an atom, so that state might gain up to some tenths of an eV by relaxing. With self-interaction taken out, the study in r²SCAN traps an electron 0.47 eV from the conduction-band bottom, at a charge of 0. Methods can differ by half an eV or more on such a carrier, even on one structure.", "The 4f electrons of Ho are held in the core, so any band edge, level or trapping that they would bring is left out. At a charge of −1 the extra electrons spread widely from each of the search's usual starting structures that settled in PBEsol, whose conduction band lies too low. So four distorted starting structures were relaxed again at a k-point where that band lies 0.28 eV higher. None gave a settled structure with those electrons localised in the gap. A DX centre isn't ruled out."]}, "run_times": {"this_property": ["Our DFT code, r²SCAN single point (12 atoms, 4×4×4 k-mesh): 4 s on 4 vCPUs (AMD EPYC 9R45).", "Our DFT code, HSE06 single point with band energies (12 atoms, 4×4×4 k-mesh, bands at 1 k-point): 28 s on 16 vCPUs (AMD EPYC).", "Our DFT code, r²SCAN single point with band energies (12 atoms, 5×5×5 k-mesh, bands at 4 k-points): 8 s on 4 vCPUs (AMD EPYC).", "Our DFT code, r²SCAN DFPT Γ-point phonons, permittivity and Born charges with their ground state (12 atoms, 5×5×5 k-mesh, further k-points of its own for the field's response): 1.8 min on 4 vCPUs (Intel Xeon Platinum 8488C).", "pydefect, finite-size charge corrections, 13 runs: 2 to 3 s each on 4 vCPUs, summing to 28 s.", "Its runs, timed or not, include those on the perfect crystal, and the semilocal search for the defect's structures."]}}